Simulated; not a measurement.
{"formula": "C4H6AgN3", "space_group": "I-42d", "property": "point defect", "of": {"defect": "N vacancy", "site_is_one_of": [["N", "8d", 0.0233, 0.25, 0.125], ["N", "16e", 0.1183, 0.7194, 0.2301]]}, "method": {"name": "HSE06 supercell at one k-point, with the atoms held where r²SCAN+rVV10 left them after a search in PBEsol, and corrected for its size", "program": "VASP 6.6.1, with our DFT code for the band gap and the permittivities, and pydefect 0.10.1 for the correction", "known_error": "Seven anion vacancies' levels were 0.5 eV from measured ones on average."}, "notes": ["Charges from +3 to −1 were calculated, in a supercell of 112 atoms whose images lie 9.8 Å apart. There, at one mean-value k-point, away from Γ, VASP relaxed 15 defect structures with PBEsol, and then, with r²SCAN+rVV10, the best at each charge that the defect held. A relaxation stops, often at its first step in the second functional, once it is predicted to gain under 4 meV more in the first or 8 meV in the second, and that gain is counted. One that runs out of steps may have up to 50 meV left. The size correction (after Kumagai and Oba) uses a static permittivity of 3.3 to 4.2 by axis.", "Only the nearest neighbours are listed, so longer bonds may be left out.", "The remaining notes are on the crystal's structure and ground state.", "The gap in r²SCAN+rVV10 is typically 20 to 30% too narrow, by our tests."], "caution": "Some of these results are doubtful; see the notes after them.", "values": {"host_band_gap_eV": 4.28, "stable_charges": [1, 0, -1], "transition_levels": [{"charges": "+1/0", "above_valence_band_eV": 1.08, "below_conduction_band_eV": 3.2}, {"charges": "0/-1", "above_valence_band_eV": 3.01, "below_conduction_band_eV": 1.27}]}, "structure": {"cell": {"a": 14.864, "c": 4.901}, "sites": [["Ag", "8d", 0.1836, 0.25, 0.125], ["C", "16e", 0.0027, 0.639, 0.5018], ["C", "16e", 0.0325, 0.7025, 0.2869], ["N", "8d", 0.0233, 0.25, 0.125], ["N", "16e", 0.1183, 0.7194, 0.2301], ["H", "16e", 0.0483, 0.17, 0.6186], ["H", "16e", 0.0278, 0.0789, 0.8372], ["H", "16e", 0.0597, 0.619, 0.6281]], "relaxed_in": "r²SCAN+rVV10", "starting_structure": "a measured one from the Crystallography Open Database"}, "ground_state": {"method": "r²SCAN+rVV10", "program": "our DFT code", "energy_above_hull_meV_per_atom": 179, "magnetic_order": "none"}, "notes_on_the_results": {"notes": ["VASP then ran HSE06 on three of the defect's structures and on the perfect cell, with the atoms held. Those are the states that were stable in r²SCAN or might become so, and the hybrid hasn't tested any other charge. The valence-band top is the perfect cell's highest level, moved by r²SCAN's step from its k-point to the true top, and the gap of 4.3 eV is HSE06's by our DFT code.", "As the Fermi level rises through the gap, the defect's charge goes from +1 to 0, then −1. (+1/0) lies 1.08 eV above the valence-band top and 3.20 eV below the conduction-band bottom. (0/−1) lies 3.01 eV above the valence-band top and 1.27 eV below the conduction-band bottom.", "Counting from the valence-band top, the study from r²SCAN+rVV10's energies, in the same gap, has (+1/0) at 1.06 eV; (0/−1) at 2.82 eV.", "At a charge of +1, its 2 nearest C (at first 1.35 Å away) move about 0.1 Å inwards. At a charge of 0, with one unpaired electron and 85% of the atoms' spin on two C and two N, its 2 nearest C (at first 1.35 Å away) move about 0.2 Å inwards. At a charge of −1, one H atom nearby moves 1.0 Å towards the site, and then has 1 C at 1.10 Å, while 9 other H atoms move 0.6 to 1.0 Å.", "At a charge of +1, HSE06 leaves a force of 1.1 eV/Å, net of any in the perfect cell, on an atom, so that state might gain up to some tenths of an eV by relaxing.", "It didn't settle on every site, so a lower one may have been missed.", "HSE06 often makes so wide a gap too narrow, by a few tenths of an eV or, in the widest, by over 2 eV, so levels may lie further from one edge or both than is given, and one just inside the true gap may be missed.", "The remaining notes are on the crystal's structure and ground state.", "Its volume ends 7% smaller than in the measured structure from which it began.", "Learned potentials relaxed some other structures of this formula and put them higher, and DFT didn't calculate them, so one may still be lower."]}, "run_times": {"this_property": ["Our DFT code, r²SCAN single point (56 atoms, 24 k-points): 21 s on 4 vCPUs (AMD EPYC).", "Our DFT code, r²SCAN single point (56 atoms, 81 k-points): 20 s on 16 vCPUs (AMD EPYC).", "Our DFT code, r²SCAN single point with band energies, 2 runs (56 atoms, 24 k-points): 15 s (bands at 9 k-points) and 26 s (bands at 22 k-points) on 16 vCPUs (AMD EPYC).", "Our DFT code, HSE06 single point (56 atoms, 24 k-points): 3.0 min on 16 vCPUs (AMD EPYC).", "Our DFT code, r²SCAN single point with band energies (56 atoms, 40 k-points, bands at 4 k-points): 13 s on 16 vCPUs (AMD EPYC).", "Our DFT code, r²SCAN DFPT Γ-point phonons, permittivity and Born charges with their ground state (56 atoms, 24 k-points, further k-points of its own for the field's response): 2.2 min on 16 vCPUs (AMD EPYC).", "pydefect, finite-size charge corrections, 18 runs: 2 to 3 s each on 4 vCPUs, summing to 42 s.", "Its runs, timed or not, include those on the perfect crystal, and the semilocal search for the defect's structures."]}}